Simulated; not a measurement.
{"formula": "YFe2As2", "space_group": "I4/mmm", "property": "electric field gradients and quadrupole couplings", "method": {"name": "r²SCAN", "program": "dft", "known_error": "In our tests on 74 crystals, none a known magnet or with a U, 83 quadrupole couplings lay typically 10% from the measured ones, but small ones can be far off, and in four salts with nearly degenerate d orbitals Fe's Mössbauer splittings were mostly 1.6 to 3 times too large."}, "notes": ["The gradients are for atoms at rest. Vzz is the tensor's principal value of largest size. A coupling is the size of eQVzz/h, for the isotope's tabulated quadrupole moment Q (Stone, IAEA, INDC(NDS)-0833, 2021).", "The remaining notes are on the crystal's structure and ground state.", "r²SCAN puts the magnetic metals Cr, Fe and Co too low in energy beside many of their compounds, so one that has been made can seem unstable, most of all where that element is among its competing phases.", "In square sheets of Fe in tetrahedra, r²SCAN gives moments that are too large, and often a gap. Real crystals with such sheets are mostly metals, with smaller moments or, as in FeSe and LiFeAs, no magnetic order.", "r²SCAN can give a metal moments that are too large, or that the real one lacks, and can choose the wrong order."], "caution": "Some of these results are doubtful; see the notes after them.", "structure": {"cell": {"a": 3.767, "c": 12.371}, "sites": [["Y", "2a", 0, 0, 0], ["Fe", "4d", 0, 0.5, 0.25], ["As", "4e", 0, 0, 0.3775]], "relaxed_in": "r²SCAN", "starting_structure": "a calculated one from the Alexandria database"}, "values": {"sites": {"Y": {"Vzz_1e21_V_per_m2": -3.44, "asymmetry": 0.63}, "Fe": {"Vzz_1e21_V_per_m2": 4.48, "asymmetry": 0.4}, "As": {"Vzz_1e21_V_per_m2": 6.14, "asymmetry": 0.18, "isotope": "75As", "quadrupole_coupling_size_MHz": 46.2, "highest_NQR_line_MHz": 23.2}}}, "ground_state": {"method": "r²SCAN", "program": "dft", "energy_above_hull_meV_per_atom": 154, "magnetic_order": "antiferromagnetic"}, "notes_on_the_results": {"notes": ["By Löwdin's projections, As's p orbital along the axis of Vzz holds 1.25 electrons, and the two across it 1.37 each on average. These counts move charge from anions to cations, so they compare only between sites with like neighbours, and to about 0.03 electron. In our tests an imbalance of under 0.2 electron followed the gradient poorly.", "At Y and Fe, a coarser mesh of k-points may change the gradient by up to a quarter, or by 0.04 × 10²¹ V/m² where it is small.", "The gradients are those of the magnetic state, whose order, uneven filling of the orbitals or slight distortion can give a site a gradient or an asymmetry that the structure's symmetry forbids. Where it makes a site's atoms differ, the largest is given. Vzz runs from −3.65 to +6.14 at As. An NQR line leaves out the hyperfine field of that order, which would split it.", "The remaining notes are on the crystal's structure and ground state.", "The crystal's relaxation moved far from the starting structure.", "In its magnetic order, a distortion strains the crystal by up to 0.6% and shifts atoms by up to 0.09 Å, which is averaged out in the structure that is given."]}, "run_times": {"this_property": ["r²SCAN single point with electric field gradients, 2 runs (20 atoms, spin-polarised): 53 s (288 k-points) and 60 s (576 k-points) on 16 vCPUs (AMD EPYC).", "r²SCAN single point (20 atoms, 288 k-points, spin-polarised): 59 s on 16 vCPUs (AMD EPYC).", "Together these used 46 vCPU-minutes."]}}